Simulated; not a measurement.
{"case": "Te in place of Ge at the interface of GaAs on Ge(001)", "method": "The results below are calculated by density functional theory, and not measured. Each follows the name of its functional. The learned potential PET-MAD relaxed 104 starting structures. From its lowest, undistorted sites and displacements of the best, r²SCAN in our DFT code (PAW, 500 eV, Gaussian smearing of 0.1 eV) relaxed 15 to 0.02 eV/Å on a shifted 3×3 k-mesh, and gave the listed sites' values on 7×7. The cell keeps the clean superlattice's size. HSE06, also in our DFT code, ran on the whole cell at r²SCAN's structures. Its value is its difference from r²SCAN on 2×2, added to r²SCAN's. Taking that on 2×2 with another shift instead moves the energies and shifts that are given by up to 0.07 eV. Band edges are the bulk crystal's in the same functional, placed in the cell by the potential at its atoms. For the lower density, only each region's lowest site, and any undistorted rival of a distorted one, were relaxed again by r²SCAN in a wider cell, with spin where they had it and values on 4×4. The meshes leave a change of under about 0.03 eV between the densities unresolved. A site has spin only where a moment is given. Nothing has spin–orbit coupling.", "check_against_measurements": "Eight partition energies, of B, P and As between Si or Ge and SiGe and of Be and Zn at junctions on GaAs and InP, were compared with values worked out from measured concentrations, after scaling to the measured alloy where that differed. r²SCAN had the preferred side right in all eight and missed them by 0.05 eV (root mean square), and HSE06 by 0.07 eV, against 0.12 eV for guessing no preference. Arsenic was tested only against Ge, and the values on Si are means over two ordered alloys, of which that with 25% Ge gave P no preference. No measurement tested the segregation energies to the interface itself, the shifts, the offsets, any interstitial, any other dopant or host, or any other sort of junction.", "numerical_checks": "In 13 cases at such junctions, r²SCAN single points in VASP came within 0.02 eV of our DFT code's for one segregation energy each and any shift, and a finer k-mesh moved those by up to 0.02 eV. A longer search found no lower site for that energy. In eight more, with Li, Na, Cu, Br, Tl, Pb, Sc and Cd, r²SCAN in VASP came within 0.03 eV.", "limits": "This is one ordered interface at 0 K, with one dopant atom in each cell. It has no steps, dislocations, vacancies, clusters or second phases, which can dominate a real sample, and nothing tests whether so much of the dopant would dissolve.", "interface": "Calculated figures here are r²SCAN's, unless another method is named. The cell is a coherent (001) superlattice of 28 Å of Ge and 28 Å of GaAs, in the diamond and zinc-blende structures, at r²SCAN's lattice constant of Ge (a = 5.676 Å). The GaAs is stretched by 0.2% in the plane. Each interface has one plane of Ge and Ga in a chequered pattern, between a plane of Ge and one of As, which keeps it neutral. In r²SCAN the clean cell has a gap of only 0.23 eV on a k-mesh through Γ, so a small shift of the bands can move charge between the layers. The atoms and the period were relaxed in r²SCAN from the ideal lattice's sites. No other arrangement was tried, and there are no dislocations.", "definitions": "The segregation energy is that of the cell with Te on the lowest site found at the interface, less that with it on the lowest found in one side's interior, both in place of Ge. It is negative where the dopant prefers the interface, which reaches from about 3.5 Å under the boundary to 3.6 Å over it. The boundary is the height at which Ge, below, meets GaAs. The energies in sites count from that lowest site at the interface. Every cell is neutral and has one dopant, so in an interior too the dopants form a sheet. Its carriers can pass to the other side, 1 to 2 nm away, so that reference isn't a bulk crystal's at a set Fermi level. The shift is the rise that the dopant gives to the bands of GaAs against those of Ge, from the electrostatic potential at each side's deep atoms, followed along its slope to the boundary. Only one of the cell's two interfaces is doped. An offset is the edge of GaAs less that of Ge. Te was also tried as an interstitial, with DFT only where the potential put that near the lowest. Sites that replace different atoms are compared at the chemical potentials that the crystals Ge and GaAs set. It wasn't tried in place of Ga or As, where it may lie lower.", "warnings": ["Some of these results are doubtful; see the notes after them."], "dopant_density_in_1e14_per_cm2": 1.55, "segregation_energy_eV": {"from the interior of Ge": {"r2SCAN": -0.19, "HSE06": -0.29}}, "band_offset_shift_eV": {"r2SCAN": null, "HSE06": null}, "lowest_site_at_the_interface": {"relaxed_in": "r2SCAN", "place": "the second atomic layer of Ge", "sort": "in place of Ge", "height_over_the_boundary_A": -1.8, "neighbours": "3 Ge at 2.63 to 2.88 Å and 1 Ga at 2.72 Å", "replaces_atom": 73}, "band_offsets_eV": {"r2SCAN": {"clean": {"valence": -0.75, "conduction": -0.16}}, "HSE06": {"clean": {"valence": -0.8, "conduction": -0.23}}}, "at_a_lower_density_in_r2SCAN": {"dopant_density_in_1e14_per_cm2": 0.78, "segregation_energy_eV": {"from the interior of Ge": -0.24}, "band_offset_shift_eV": null, "neighbours_at_the_interface": "1 Ga at 2.69 Å and 3 Ge at 2.71 to 2.73 Å"}, "sites": [{"relaxed_in": "r2SCAN", "place": "the interior of Ge", "sort": "in place of Ge", "height_over_the_boundary_A": -15.5, "neighbours": "4 Ge at 2.75 to 2.78 Å", "replaces_atom": 33, "counts_as_the_interface": false, "energy_eV": {"r2SCAN": 0.19, "HSE06": 0.29}}, {"relaxed_in": "r2SCAN", "place": "the seventh atomic layer of Ge", "sort": "in place of Ge", "height_over_the_boundary_A": -8.5, "neighbours": "4 Ge at 2.76 to 2.78 Å", "replaces_atom": 53, "counts_as_the_interface": false, "energy_eV": {"r2SCAN": 0.18}}, {"relaxed_in": "r2SCAN", "place": "the third atomic layer of Ge", "sort": "in place of Ge", "height_over_the_boundary_A": -2.7, "neighbours": "4 Ge at 2.73 to 2.79 Å", "replaces_atom": 69, "counts_as_the_interface": true, "energy_eV": {"r2SCAN": 0.16}, "band_offset_shift_eV": {"r2SCAN": null}}, {"relaxed_in": "r2SCAN", "place": "the second atomic layer of Ge", "sort": "in place of Ge", "height_over_the_boundary_A": -1.8, "neighbours": "3 Ge at 2.63 to 2.88 Å and 1 Ga at 2.72 Å", "replaces_atom": 73, "counts_as_the_interface": true, "energy_eV": {"r2SCAN": 0.0, "HSE06": 0.0}, "band_offset_shift_eV": {"r2SCAN": null, "HSE06": null}}], "change_in_an_electrons_potential_energy": {"about": "In r²SCAN, with the dopant on that lowest site: the median over the other atoms in slices of 4 Å, against the deep atoms of Ge.", "height_over_the_boundary_A": [-25, -22, -18, -14, -10, -6, -2, 2, 6, 10, 14, 18, 22, 26, 28], "eV": [0.07, 0.05, 0.03, 0.0, -0.03, -0.1, -0.11, 0.17, 0.17, 0.17, 0.15, 0.13, 0.11, 0.09, 0.08]}, "why_null": ["For r²SCAN's shift, HSE06's shift, the lower density's shift and a shift in sites: the doped cell has a partly filled band or bent bands, so that the shift depends on where it's read."], "structures": {"about": "Cartesian positions in Å, both relaxed in r²SCAN. The doped one has the lowest site at the interface, and began as the clean one with that atom replaced. Atoms count from 1.", "cell": [[8.0271, 0.0, 0.0], [0.0, 8.0271, 0.0], [0.0, 0.0, 56.6825]], "boundary_z": 27.61, "clean": ["Ge 1.981 0.001 0.694", "Ge 5.995 4.014 0.694", "Ge 6.045 0.001 0.694", "Ge 2.031 4.014 0.694", "Ge 2.006 2.007 2.114", "Ge 6.020 6.021 2.114", "Ge 2.006 6.021 2.114", "Ge 6.020 2.007 2.114", "Ge 4.013 2.020 3.535", "Ge -0.001 6.034 3.535", "Ge 4.013 6.009 3.535", "Ge -0.001 1.995 3.535", "Ge -0.001 0.001 4.963", "Ge 4.013 4.015 4.963", "Ge 4.013 0.001 4.942", "Ge -0.001 4.015 4.942", "Ge 2.011 0.001 6.373", "Ge 6.024 4.015 6.373", "Ge 6.015 0.001 6.373", "Ge 2.001 4.015 6.373", "Ge 2.006 2.008 7.792", "Ge 6.020 6.022 7.792", "Ge 2.006 6.022 7.792", "Ge 6.020 2.008 7.792", "Ge 4.013 2.010 9.212", "Ge -0.001 6.024 9.212", "Ge 4.013 6.020 9.212", "Ge -0.001 2.007 9.212", "Ge -0.001 0.002 10.633", "Ge 4.013 4.015 10.633", "Ge 4.013 0.002 10.630", "Ge -0.001 4.015 10.630", "Ge 2.006 0.002 12.051", "Ge 6.020 4.015 12.051", "Ge 6.019 0.002 12.051", "Ge 2.005 4.015 12.052", "Ge 2.006 2.009 13.471", "Ge 6.019 6.022 13.471", "Ge 2.006 6.022 13.471", "Ge 6.019 2.009 13.471", "Ge 4.013 2.008 14.891", "Ge -0.001 6.021 14.891", "Ge 4.013 6.023 14.891", "Ge -0.001 2.009 14.891", "Ge -0.001 0.002 16.309", "Ge 4.013 4.015 16.309", "Ge 4.013 0.002 16.312", "Ge -0.001 4.015 16.312", "Ge 2.004 0.002 17.730", "Ge 6.017 4.015 17.730", "Ge 6.021 0.002 17.730", "Ge 2.008 4.015 17.730", "Ge 2.006 2.008 19.150", "Ge 6.019 6.022 19.150", "Ge 2.006 6.022 19.150", "Ge 6.019 2.008 19.150", "Ge 4.013 2.003 20.569", "Ge -0.001 6.017 20.569", "Ge 4.013 6.026 20.569", "Ge -0.001 2.013 20.569", "Ge -0.001 0.001 21.979", "Ge 4.013 4.015 21.979", "Ge 4.012 0.001 22.000", "Ge -0.001 4.015 22.000", "Ge 1.993 0.001 23.407", "Ge 6.007 4.014 23.407", "Ge 6.032 0.001 23.407", "Ge 2.018 4.014 23.407", "Ge 2.006 2.007 24.828", "Ge 6.019 6.021 24.828", "Ge 2.006 6.021 24.828", "Ge 6.019 2.007 24.828", "Ge 4.012 2.032 26.247", "Ge -0.001 6.046 26.247", "Ge 4.012 5.996 26.247", "Ge -0.001 1.982 26.247", "Ga -0.001 0.000 27.627", "Ga 4.013 4.014 27.627", "Ge 4.013 0.000 27.606", "Ge -0.001 4.014 27.606", "As 2.015 0.000 29.082", "As 6.029 4.013 29.082", "As 6.010 0.000 29.082", "As 1.997 4.013 29.082", "Ga 2.006 2.007 30.497", "Ga 6.020 6.020 30.497", "Ga 2.006 6.020 30.497", "Ga 6.019 2.006 30.497", "As 4.013 2.020 31.912", "As -0.001 6.034 31.912", "As 4.013 6.005 31.911", "As -0.001 1.992 31.912", "Ga -0.001 -0.001 33.339", "Ga 4.013 4.013 33.339", "Ga 4.013 -0.001 33.315", "Ga -0.001 4.013 33.315", "As 2.012 -0.001 34.741", "As 6.025 4.013 34.741", "As 6.014 -0.001 34.741", "As 2.001 4.013 34.741", "Ga 2.006 2.006 36.155", "Ga 6.020 6.019 36.155", "Ga 2.006 6.019 36.155", "Ga 6.020 2.006 36.155", "As 4.013 2.007 37.570", "As -0.001 6.021 37.570", "As 4.013 6.017 37.570", "As -0.001 2.004 37.570", "Ga 0.000 -0.001 38.985", "Ga 4.013 4.012 38.985", "Ga 4.013 -0.001 38.982", "Ga 0.000 4.012 38.982", "As 2.007 -0.001 40.398", "As 6.020 4.012 40.398", "As 6.019 -0.001 40.398", "As 2.006 4.012 40.398", "Ga 2.007 2.005 41.812", "Ga 6.020 6.019 41.812", "Ga 2.007 6.019 41.812", "Ga 6.020 2.005 41.812", "As 4.013 2.005 43.226", "As 0.000 6.018 43.226", "As 4.013 6.019 43.226", "As 0.000 2.006 43.226", "Ga 0.000 -0.001 44.639", "Ga 4.013 4.012 44.639", "Ga 4.013 -0.002 44.641", "Ga 0.000 4.012 44.641", "As 2.005 -0.001 46.054", "As 6.019 4.012 46.054", "As 6.022 -0.001 46.054", "As 2.008 4.012 46.054", "Ga 2.007 2.005 47.468", "Ga 6.020 6.019 47.468", "Ga 2.007 6.019 47.468", "Ga 6.020 2.005 47.468", "As 4.013 2.000 48.882", "As 0.000 6.014 48.882", "As 4.013 6.025 48.882", "As 0.000 2.011 48.882", "Ga 0.000 -0.001 50.284", "Ga 4.013 4.013 50.284", "Ga 4.013 -0.001 50.309", "Ga 0.000 4.013 50.309", "As 1.992 -0.001 51.712", "As 6.006 4.013 51.712", "As 6.034 -0.001 51.712", "As 2.021 4.013 51.712", "Ga 2.006 2.006 53.127", "Ga 6.020 6.020 53.127", "Ga 2.006 6.020 53.127", "Ga 6.020 2.006 53.127", "As 4.013 1.998 54.542", "As 0.000 6.011 54.542", "As 4.013 6.029 54.542", "As 0.000 2.016 54.542", "Ga 0.000 0.000 55.997", "Ga 4.013 4.014 55.997", "Ge 4.013 0.000 56.018", "Ge 0.000 4.014 56.018"], "doped": ["Ge 1.982 0.016 0.680", "Ge 5.995 4.030 0.680", "Ge 6.045 0.016 0.680", "Ge 2.032 4.030 0.680", "Ge 2.007 2.027 2.093", "Ge 6.021 6.041 2.094", "Ge 2.007 6.041 2.094", "Ge 6.021 2.027 2.093", "Ge 4.015 2.054 3.507", "Ge 0.001 6.067 3.509", "Ge 4.014 6.042 3.508", "Ge 0.001 2.028 3.508", "Ge 0.002 0.039 4.931", "Ge 4.015 4.052 4.931", "Ge 4.015 0.039 4.909", "Ge 0.002 4.052 4.910", "Ge 2.014 0.053 6.334", "Ge 6.027 4.066 6.335", "Ge 6.017 0.053 6.334", "Ge 2.004 4.066 6.335", "Ge 2.010 2.064 7.749", "Ge 6.022 6.078 7.746", "Ge 2.011 6.078 7.746", "Ge 6.022 2.064 7.749", "Ge 4.016 2.079 9.164", "Ge 0.003 6.095 9.157", "Ge 4.016 6.089 9.162", "Ge 0.003 2.076 9.162", "Ge 0.004 0.074 10.576", "Ge 4.017 4.090 10.578", "Ge 4.017 0.074 10.577", "Ge 0.004 4.093 10.569", "Ge 2.009 0.087 11.990", "Ge 6.028 4.106 11.987", "Ge 6.026 0.087 11.990", "Ge 2.007 4.106 11.987", "Ge 2.006 2.103 13.397", "Ge 6.026 6.113 13.408", "Ge 2.010 6.113 13.408", "Ge 6.031 2.103 13.396", "Ge 4.019 2.121 14.795", "Ge 0.005 6.123 14.827", "Ge 4.018 6.129 14.821", "Ge 0.005 2.113 14.819", "Ge 0.005 0.112 16.236", "Ge 4.019 4.116 16.225", "Ge 4.020 0.130 16.213", "Ge 0.005 4.118 16.244", "Ge 2.024 0.139 17.635", "Ge 6.016 4.127 17.651", "Ge 6.015 0.138 17.637", "Ge 2.022 4.127 17.650", "Ge 2.013 2.131 19.083", "Ge 6.000 6.157 19.033", "Ge 2.043 6.158 19.029", "Ge 6.025 2.130 19.084", "Ge 4.019 2.119 20.508", "Ge 0.010 6.195 20.374", "Ge 4.020 6.149 20.492", "Ge 0.005 2.160 20.506", "Ge 0.007 0.104 21.865", "Ge 4.020 4.138 21.912", "Ge 4.020 0.116 21.943", "Ge 0.009 4.252 21.823", "Ge 1.976 0.077 23.329", "Ge 6.064 4.274 23.274", "Ge 6.064 0.080 23.327", "Ge 1.978 4.263 23.281", "Ge 1.764 2.197 24.552", "Ge 5.994 6.160 24.870", "Ge 2.033 6.155 24.868", "Ge 6.294 2.208 24.535", "Te 4.037 2.169 25.887", "Ge -0.001 6.074 26.256", "Ge 4.010 6.251 26.361", "Ge 0.007 1.971 26.292", "Ga -0.011 -0.065 27.747", "Ga 4.013 4.213 27.679", "Ge 3.985 0.171 27.966", "Ge 0.000 4.014 27.625", "As 1.912 -0.235 29.279", "As 6.030 3.855 29.112", "As 6.077 -0.221 29.261", "As 1.994 3.848 29.112", "Ga 1.969 1.821 30.580", "Ga 6.071 5.808 30.630", "Ga 1.935 5.795 30.639", "Ga 6.041 1.826 30.577", "As 4.006 1.893 31.961", "As -0.013 5.806 32.103", "As 4.005 5.851 31.975", "As -0.009 1.876 32.026", "Ga -0.008 -0.149 33.417", "Ga 4.005 3.871 33.415", "Ga 4.006 -0.139 33.364", "Ga -0.012 3.828 33.500", "As 2.012 -0.134 34.809", "As 5.989 3.861 34.858", "As 5.999 -0.135 34.810", "As 2.018 3.863 34.854", "Ga 2.013 1.858 36.246", "Ga 6.004 5.892 36.231", "Ga 2.007 5.893 36.230", "Ga 5.997 1.856 36.248", "As 4.005 1.872 37.669", "As -0.007 5.905 37.634", "As 4.006 5.904 37.651", "As -0.007 1.879 37.640", "Ga -0.007 -0.118 39.052", "Ga 4.007 3.897 39.053", "Ga 4.006 -0.125 39.072", "Ga -0.007 3.898 39.040", "As 1.995 -0.106 40.469", "As 6.017 3.912 40.458", "As 6.018 -0.105 40.468", "As 1.997 3.912 40.458", "Ga 1.999 1.910 41.868", "Ga 6.018 5.919 41.871", "Ga 1.998 5.919 41.871", "Ga 6.017 1.910 41.867", "As 4.008 1.925 43.275", "As -0.006 5.934 43.283", "As 4.008 5.936 43.277", "As -0.006 1.926 43.279", "Ga -0.005 -0.078 44.683", "Ga 4.009 3.935 44.682", "Ga 4.009 -0.078 44.682", "Ga -0.005 3.934 44.690", "As 2.001 -0.062 46.092", "As 6.013 3.950 46.095", "As 6.017 -0.062 46.092", "As 2.005 3.950 46.094", "Ga 2.004 1.948 47.500", "Ga 6.016 5.963 47.499", "Ga 2.004 5.963 47.499", "Ga 6.016 1.948 47.500", "As 4.010 1.958 48.910", "As -0.003 5.973 48.908", "As 4.010 5.984 48.909", "As -0.003 1.970 48.908", "Ga -0.002 -0.038 50.302", "Ga 4.011 3.976 50.302", "Ga 4.011 -0.038 50.328", "Ga -0.002 3.976 50.327", "As 1.990 -0.022 51.725", "As 6.004 3.992 51.725", "As 6.033 -0.022 51.725", "As 2.019 3.992 51.725", "Ga 2.005 1.989 53.131", "Ga 6.019 6.003 53.131", "Ga 2.005 6.003 53.131", "Ga 6.019 1.990 53.131", "As 4.013 1.995 54.541", "As -0.001 6.009 54.541", "As 4.013 6.028 54.541", "As -0.001 2.015 54.541", "Ga 0.000 0.003 55.988", "Ga 4.013 4.017 55.988", "Ge 4.013 0.003 56.010", "Ge 0.000 4.017 56.010"]}, "notes_on_the_results": {"warnings": ["A form of the main sites' sort that r²SCAN puts up to 0.5 eV lower was set aside, in which an atom beside Te bonds to one beside its copy in the next cell. Where such forms were tried in a wider cell of bulk-like Si, they didn't survive."]}, "run_times": ["r²SCAN relaxation in our DFT code, 16 runs (160 atoms): 316 to 1,334 s each on 16 vCPUs (AMD EPYC, Intel Xeon).", "search of the dopant's sites with the learned potential PET-MAD (160 atoms): 329 s on 16 vCPUs (AMD EPYC).", "r²SCAN single point in our DFT code, 9 runs (160 atoms): 262 to 911 s each on 32 vCPUs (AMD EPYC).", "HSE06 single point in our DFT code, 6 runs (160 atoms): 134 to 245 s each on 32 vCPUs (AMD EPYC).", "r²SCAN single point in our DFT code, 6 runs (160 atoms): 94 to 191 s each on 16 vCPUs (AMD EPYC, Intel Xeon).", "r²SCAN relaxation in our DFT code, 3 runs (320 atoms): 435 to 925 s each on 32 vCPUs (AMD EPYC).", "r²SCAN single point in our DFT code, 3 runs (320 atoms): 750 to 1,187 s each on 60 vCPUs (Intel Xeon).", "r²SCAN band edges of a bulk crystal in our DFT code, 4 runs (2 atoms): 4 to 8 s each on 16 vCPUs (AMD EPYC).", "HSE06 band edges of a bulk crystal in our DFT code, 2 runs (2 atoms): 6 to 7 s each on 16 vCPUs (AMD EPYC)."]}